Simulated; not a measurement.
{"formula": "Cu3Co(OH)6Cl2", "space_group": "P2_1", "property": "relaxed structure and formation energy", "method": {"name": "r²SCAN+U (U = 2.3 eV on Co)", "program": "dft", "known_error": "On oxides and halides with a U in our tests, it missed measured formation enthalpies by 0.03 eV per atom and volumes by 1% on average. Its competing phases and elements may have used any of our builds. Put on one zero, their energies agreed within 0.13 meV per atom in nine of ten, but about one magnetic run in fifty ended in another state."}, "notes": ["A learned potential took the relaxation's first steps, and DFT finished it. No distortion of lower symmetry was looked for, except any that an order of spins or orbitals brings, so the crystal may be unstable against one.", "The hull is built from a list of measured and predicted phases of these elements, in the same method. Most of those were relaxed by a learned potential and then loosely by DFT, which in a few left the potential's cell as it was.", "The energies of the metals with a U, and of O₂, F₂ and Cl₂, each have a shift that is fitted to measured formation enthalpies.", "The formation energy leaves out zero-point energy, which matters with so much hydrogen.", "A label such as Cu1 counts that element's sites, in the structure's order.", "Our list of phases has no other structure of this formula, so none was compared.", "r²SCAN binds monovalent Cu in oxides too weakly against divalent Cu and the metal, by about 0.1 eV for each Cu atom in our test against measurement. So it makes Cu₂O unstable against CuO and Cu, though the real one is stable. r²SCAN binds monovalent Cu in halides too weakly against divalent Cu and the metal, by 0.3 to 0.5 eV for each Cu atom in our tests against measurement. So it makes the real CuCl, CuBr and CuI unstable, and halides with less Cu too stable.", "A non-collinear magnetic order, of which none was calculated, may be lower.", "r²SCAN+U can choose the wrong magnetic order, or give one to a crystal that really has none.", "With a U, an order of the d orbitals can distort a crystal far more than it really does."], "caution": "Some of these results are doubtful; see the notes after them.", "values": {"formation_energy_eV_per_atom": -1.038, "energy_above_hull_meV_per_atom": 0, "band_gap_eV": 1.41, "gap_is_direct": true, "least_direct_gap_eV": 1.41, "density_g_per_cm3": 3.71, "volume_Å3_per_atom": 10.52, "magnetic_order": "antiferromagnetic", "kind_of_order_is_decided_in_this_method": true, "net_moment_μB_per_formula_unit": 0.0, "dimensions_of_bonding": 3, "is_polar": false, "nearest_neighbours_Å": {"O–H": 0.98, "Cu–O": 1.97, "H–Cl": 2.09, "Co–O": 2.1}, "neighbours": {"Cu1, Cu2 and Cu3": "4 O at 1.97 to 1.98 Å and 2 Cl at 2.79 to 2.88 Å [CuO₄Cl₂ octahedron, uneven bonds, angles 81 to 99°]", "Co": "6 O (2 at 2.10, 2 at 2.11 and 2 at 2.13 Å) [CoO₆ octahedron, angles 75 to 105°]", "O1, O2, O3, O4, O5 and O6": "1 H at 0.98 Å, 2 Cu at 1.97 to 1.98 Å and 1 Co at 2.10 to 2.13 Å", "H1, H2, H3, H4, H5 and H6": "1 O at 0.98 Å, facing 1 Cl at 2.09 to 2.10 Å (O–H···Cl 162 to 163°)", "Cl1 and Cl2": "3 H at 2.09 to 2.10 Å (bonded to other atoms) and 3 Cu at 2.79 to 2.88 Å"}, "shortest_distances_of_other_pairs_Å": {"Cu–Co": 3.02, "Cu–Cu": 3.41}, "lowest_mixture_of_other_formulas": [{"formula": "Cu2(OH)3Cl", "space_group": "Pnma", "share_of_atoms": 0.75, "formation_energy_eV_per_atom": -0.963, "structure_is_from": "the Materials Project"}, {"formula": "Co2(OH)3Cl", "space_group": "Pnma", "share_of_atoms": 0.25, "formation_energy_eV_per_atom": -1.209, "structure_is_by_analogy": true}], "energy_above_that_mixture_meV_per_atom": -13}, "structure": {"cell": {"a": 6.116, "b": 6.871, "c": 9.154, "beta": 100.18}, "sites": [["Cu", "2a", 0.0029, 0, 0.0003], ["Cu", "2a", 0.25, 0.7547, 0.7499], ["Cu", "2a", 0.4957, 0.0038, 0.4995], ["Co", "2a", 0.2499, 0.2516, 0.2504], ["O", "2a", 0.0228, 0.9409, 0.7913], ["O", "2a", 0.0313, 0.5638, 0.7956], ["O", "2a", 0.1622, 0.2508, 0.0163], ["O", "2a", 0.3375, 0.2558, 0.4837], ["O", "2a", 0.4729, 0.5656, 0.7062], ["O", "2a", 0.4732, 0.943, 0.7069], ["H", "2a", 0.0038, 0.0546, 0.7262], ["H", "2a", 0.0111, 0.4519, 0.7287], ["H", "2a", 0.2053, 0.257, 0.53], ["H", "2a", 0.2946, 0.2525, 0.9702], ["H", "2a", 0.493, 0.0559, 0.7728], ["H", "2a", 0.4925, 0.453, 0.7726], ["Cl", "2a", 0.1266, 0.7563, 0.438], ["Cl", "2a", 0.3735, 0.7565, 0.062]], "relaxed_in": "r²SCAN+U (U = 2.3 eV on Co)", "before_relaxation": {"source": "a calculated one from the Open Quantum Materials Database", "space_group": "R-3m", "cell": {"a": 6.906, "c": 13.273}, "sites": [["Cu", "9d", 0.5, 0, 0.5], ["Co", "3a", 0, 0, 0], ["O", "18h", 0.1223, 0.8777, 0.0952], ["H", "18h", 0.1378, 0.8622, 0.6067], ["Cl", "6c", 0, 0, 0.3103]]}}, "notes_on_the_results": {"notes": ["The crystal's structure is within 0.1 Å of space group R-3m.", "The crystal's relaxation began in space group R-3m with 18 atoms in the primitive cell, and didn't keep that symmetry.", "Through its 4 O and 2 Cl, each Cu shares edges with 4 Cu and 2 Co. Through its 6 O, Co shares edges with 6 Cu.", "The formation energy is relative to fcc Cu, Co's fitted energy, O₂'s fitted energy, H₂ molecules and Cl₂'s fitted energy.", "Occupations of the d shells' natural orbitals, out of 1 for each spin, with U = 2.3 eV on Co: Co, majority 1.00 × 3, 0.99 × 2 and minority 1.00, 0.99, 0.12, 0.11, 0.03.", "The electrons with a U may settle in several states, and this is the lowest that a search found in this cell. The orbitals with a U have less symmetry than the starting structure, and the atoms were free to follow.", "The band gap is direct, at the zone-boundary point k = (0.5, 0.5, 0). Here k is in the reciprocal axes of the conventional cell.", "The crystal has moments on Cu, which has no U, and in our tests on such compounds the gap in r²SCAN+U was typically a third of HSE06's."]}, "run_times": {"relaxation_and_ground_state": ["The learned potential PET-OMat, first guess at the structure, which DFT may not use (18 atoms): 9 s on 4 vCPUs (AMD EPYC).", "r²SCAN+U single point, 6 runs (18 atoms, spin-polarised): from 30 s (80 k-points, light settings) to 1.8 min (5×5×5 k-mesh, light settings) on 4 vCPUs (Intel Xeon), summing to 6.4 min.", "r²SCAN+U single point, 16 runs (spin-polarised, light settings): from 14 s (18 atoms, 5×5×5 k-mesh) to 16 min (36 atoms, 64 k-points) on 16 vCPUs (Intel Xeon), summing to 33 min.", "r²SCAN+U search for the lowest filling of the orbitals, 2 runs (18 atoms, 3×3×3 k-mesh, spin-polarised, light settings): 4.2 to 12 min each on 4 vCPUs (Intel Xeon).", "r²SCAN+U search for the lowest filling of the orbitals (36 atoms, 12 k-points, spin-polarised, light settings): 3.3 min on 16 vCPUs (Intel Xeon).", "r²SCAN+U single point, 3 runs (18 atoms): from 10 s (5×5×5 k-mesh, light settings) to 22 s (112 k-points, spin-polarised, light settings) on 4 vCPUs (Intel Xeon), summing to 49 s.", "r²SCAN+U single point, 10 runs (spin-polarised, light settings): from 11 s (18 atoms, 5×5×5 k-mesh) to 80 s (36 atoms, 108 k-points) on 16 vCPUs (Intel Xeon), summing to 6.5 min.", "r²SCAN+U relaxation, 15 runs: from 17 s (18 atoms, 243 k-points, 9 steps) to 10 min (36 atoms, 75 k-points, spin-polarised, 8 steps) on 16 vCPUs (Intel Xeon), summing to 48 min.", "r²SCAN+U relaxation, 3 runs (18 atoms, spin-polarised): from 40 s (6×6×6 k-mesh, 2 steps) to 3.8 min (175 k-points, 12 steps) on 16 vCPUs (Intel Xeon), summing to 5.9 min.", "r²SCAN+U single point with band energies, 3 runs (36 atoms, 96 k-points, spin-polarised): from 2.1 min (bands at 30 k-points) to 3.3 min (bands at 122 k-points) on 16 vCPUs (Intel Xeon), summing to 7.5 min.", "Together these used 30 vCPU-hours."]}}